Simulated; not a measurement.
{"molecule": "P(NH2)3", "what": "The cross section and rate for the ionisation of triaminophosphine by electrons, with its polarisability, in the gas", "formula": "H6N3P", "ligands": {"NH2": "amido"}, "about": "Each species is calculated as one molecule in vacuum, in its lowest form found. Molecules are chosen to fill series, and some have never been made.", "series": ["The ions of M(NH2)3, in the gas", "The ions of PX3, in the gas", "The ions of PH₃₋ₙ(NH2)ₙ, in the gas", "The ions of P(NH2)ₙ, in the gas"], "method": {"structure": "The lowest form found of the neutral, a singlet, from starts that the learned potential OrbMol-v2 proposed. It was relaxed in ωB97X-D3(BJ), in PySCF.", "cross_section": "The binary-encounter-Bethe (BEB) model of Kim and Rudd (Phys. Rev. A 50, 3954), a formula with no fitted constant, on the binding and kinetic energies of Hartree–Fock orbitals from PySCF 2.15.1. Those are in def2-TZVP. The level with the largest share (96%) of the orbital that ωB97X-D3(BJ)'s ion lacks is moved to ωB97M-V's vertical ionisation energy, as is any that lies above that, and the others keep Hartree–Fock's energies, which are often too deep. The rates depend strongly on those levels, so they're rougher than the peak. It's the total over all the ions that a collision gives, but leaves out excitation followed by autoionisation. Orbitals of like energies are listed together. Atoms beyond Ne have that basis uncontracted, and SBKJC core potentials, after Huo and Kim (Chem. Phys. Lett. 319, 576). Ionisation from those cores is left out.", "on_G₀W₀'s_levels": "The same sum, on ωB97X-D3(BJ)'s orbitals in that basis, with their binding energies from PySCF's G₀W₀ (density-fitted, by analytic continuation), and with no level moved. Each estimates a band of the photoelectron spectrum, without spin–orbit coupling, though beyond about 20 eV a real band often breaks up into satellites. Levels that DFT puts deeper than 40 eV only keep DFT's energies, and are marked so. A level's make-up is Löwdin's, in the free atoms' orbitals.", "dipole_and_polarisability": "ωB97M-V without its VV10 term, in PySCF, with all electrons in x2c-TZVPPall and diffuse functions. The polarisability is the electronic part alone, from the dipole in small static fields."}, "checks_against_measurements": ["On 13 measured peak cross sections of main-group molecules (etchants, CO2 and halides of Si, Ga, Ge and Sn), BEB on Hartree–Fock's levels is off by a mean of 1.54 Å² (20.6%), and it misses the limits that were set beforehand (20% in values, 50% in their differences, and 85% of those with the right sign). Its mean signed error is -9.8%, and its largest is 3.71 Å². Its differences between related molecules are 38% off, and 10 of the 11 that are clearly not zero have the right sign. On those 13, BEB on G₀W₀'s levels is off by 22.7%, and misses the limits too. On 7 more (alcohols, oxides of nitrogen and C2H2), which are too few to judge, the two are off by 12.5% and 20.6%, or 16.1% and 19.5% with a rough value for SiMe4.", "The rates, and the cross sections away from the peak, aren't checked.", "On 240 measured photoelectron bands up to 20 eV, of 50 small closed-shell molecules with no metal (matched in order), G₀W₀ is off by a mean of 0.24 eV (1.6%) and at most 1.0 eV, which passes the limit of 3% that was set beforehand. On 58 measured first bands of closed shells, many with heavy atoms, G₀W₀ is off by a mean of 0.15 eV (1.3%) and at most 0.5 eV, which passes the limit of 3% that was set beforehand. Radicals' aren't checked.", "On 16 measured polarisabilities (of hydrides, halides, three metallocenes and OsO4), ωB97M-V is off by a mean of 0.31 Å³ (3.6%), which passes the limit of 6% that was set beforehand, as do its trends. It had no case like this one, so this counts as unchecked."], "vertical_ionisation_energy_eV": {"ωB97M-V": 8.44, "PBE0-D3(BJ)": 8.25, "r²SCAN-D4": 8.12, "B2GP-PLYP-D3(BJ)": 8.38, "CCSD(T)": 8.51}, "Hartree–Fock_orbitals_[binding_eV,kinetic_eV,electrons]": [[8.9, 28.4, 2, "moved to the ionisation energy"], [10.6, 44.5, 2], [12.1, 40.3, 2], [12.8, 36.9, 2], [15.1, 38.1, 2], [16.0, 39.6, 2], [17.7, 35.7, 2], [18.4, 33.2, 4], [21.2, 29.1, 2], [30.6, 50.2, 4], [32.6, 41.1, 2], [422.8, 601.8, 6]], "BEB_cross_section_Å²": {"10 eV": 0.338, "12 eV": 0.888, "15 eV": 2.04, "20 eV": 4.15, "30 eV": 7.47, "50 eV": 10.3, "70 eV": 10.9, "100 eV": 10.7, "200 eV": 8.52, "500 eV": 5.01, "1000 eV": 3.04}, "its_peak": {"eV": 75, "Å²": 11.0}, "BEB_rate_coefficient_for_Maxwellian_electrons_m³_per_s": {"kT = 2 eV": {"value": 4.6e-16, "with_the_methods'_highest_and_lowest_ionisation_energies": [4.5e-16, 5.5e-16]}, "kT = 3 eV": {"value": 3e-15, "with_the_methods'_highest_and_lowest_ionisation_energies": [2.9e-15, 3.3e-15]}, "kT = 5 eV": {"value": 1.7e-14, "with_the_methods'_highest_and_lowest_ionisation_energies": [1.6e-14, 1.8e-14]}, "kT = 10 eV": {"value": 7.8e-14, "with_the_methods'_highest_and_lowest_ionisation_energies": [7.8e-14, 8.1e-14]}}, "on_G₀W₀'s_levels": {"G₀W₀_levels_[binding_eV,kinetic_eV,electrons,make-up]": [[8.5, 31.5, 2, "38% P 3p, 36% N 2p"], [9.6, 45.6, 2, "98% N 2p"], [11.0, 41.0, 2, "88% N 2p"], [11.7, 36.3, 2, "63% N 2p, 21% P 3p"], [14.1, 38.6, 2, "69% N 2p"], [14.9, 40.6, 2, "67% N 2p, 20% H 1s"], [16.6, 36.3, 2, "65% N 2p, 28% H 1s"], [17.2, 33.6, 4, "66% N 2p, 26% H 1s"], [19.4, 29.9, 2, "54% N 2p, 26% P 3s"], [26.6, 51.0, 4, "62% N 2s, 26% H 1s"], [28.1, 40.6, 2, "53% N 2s, 21% H 1s"], [391.5, 601.4, 6, "100% N 1s", "DFT's"]], "BEB_cross_section_Å²": {"10 eV": 0.34, "12 eV": 1.08, "15 eV": 2.48, "20 eV": 4.96, "30 eV": 8.62, "50 eV": 11.6, "70 eV": 12.2, "100 eV": 11.9, "200 eV": 9.39, "500 eV": 5.49, "1000 eV": 3.32}, "its_peak": {"eV": 72, "Å²": 12.3}, "BEB_rate_coefficient_for_Maxwellian_electrons_m³_per_s": {"kT = 2 eV": 5.4e-16, "kT = 3 eV": 3.5e-15, "kT = 5 eV": 1.9e-14, "kT = 10 eV": 9.1e-14}, "agreement": "Its first level, at 8.51 eV, is 1% above ωB97M-V's vertical ionisation energy. Its peak is 12% above that on Hartree–Fock's levels, and its rate at kT = 3 eV is 18% above theirs."}, "in_ωB97M-V": {"dipole_moment_D": 1.3, "mean_polarisability_Å³": 8.48}, "atoms_in_ωB97X-D3(BJ)_Å": "P 0.000 0.000 0.000; N 0.865 0.607 -1.326; H 0.361 0.675 -2.196; H 1.832 0.335 -1.444; N 0.264 -1.664 0.192; H 1.209 -2.018 0.129; H -0.419 -2.276 -0.224; N 1.204 0.453 1.153; H 0.975 0.116 2.080; H 1.330 1.457 1.185", "run_times": ["ωB97X-D3(BJ) relaxations of a neutral species, with its vibrations, and its single points in four functionals and with spin–orbit coupling, and its ions at that structure, its Hartree–Fock orbitals and its dipole in small fields, in PySCF (10 atoms): 389 s on 4 vCPUs (AMD EPYC).", "ωB97X-D3(BJ) single points of a neutral and its cation, with the neutral's Hartree–Fock orbitals and G0W0 levels, in PySCF (10 atoms): 30 s on 4 vCPUs (AMD EPYC)."]}